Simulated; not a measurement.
{"material": "monolayer ZrNCl on Nb₂CS₂", "family": "contacts to monolayer semiconductors", "design": {"channel": "ZrNCl", "contact": "Nb2CS2", "face": null}, "system": "monolayer ZrNCl on Nb₂CS₂", "channel": "ZrNCl", "contact": "Nb₂CS₂", "contact_structure": "sulfur-ended MXene", "contact_face": "(0001)", "method": "One unstrained sheet on a slab of the contact, relaxed in r²SCAN+rVV10 by our DFT code, with 0.1 eV of Gaussian smearing, from a structure that the learned potential PET-MAD had chosen and relaxed. The free sheet's HSE06 band edges, with spin–orbit shifts from r²SCAN in VASP, are placed by the electrostatic potential at the sheet's innermost atoms. The values are the cells' weighted mean.", "check_against_measurements": {"summary": "Against published spectra of 18 monolayers on clean conductors (such as those of Bruix et al.), hole barriers were 0.20 eV off (root mean square, and 0.64 at worst), and the change from one channel to another 0.13 eV off, while three monolayer transistors' electron barriers (Xing et al. and Liu et al.) were 0.16 to 0.63 eV under the calculated ones. The change from one contact to another is much less sure: in those spectra it was 0.23 eV off, no better than predicting no change (0.20), and in devices, mostly of thicker flakes that were calculated as one sheet, it was 0.34 eV off against 0.42, a gain that rests on one laboratory's series, with only 5 of 14 large calculated changes measured at half their size or more. One more measured contact gave no result, as its relaxation didn't settle. A later comparison, with one spectrum each of MoSSe, WSSe, PtTe₂, phosphorene, arsenene and PbI₂ (such as that of Sakano et al.), was worse: their hole barriers were 0.38 eV off (0.73 for phosphorene), and a change of channel 0.41 eV, against 0.73 for predicting none. Beyond those, only the dichalcogenides of Mo and W, PtSe₂, InSe and GaSe were compared. The other properties, the metallic compounds and most of the other contacts weren't.", "properties": {"electron barrier": {"bar": "missed, with an error of 0.23 eV in a change of contact in spectra, against 0.20 for predicting no change, though it met the bar in devices and, over all the spectra, for a change of channel", "least_change_taken_as_resolved": "0.45 eV"}, "hole barrier": {"bar": "missed, with an error of 0.23 eV in a change of contact in spectra, against 0.20 for predicting no change, though it met the bar in devices and, over all the spectra, for a change of channel", "least_change_taken_as_resolved": "0.45 eV"}}, "failed": {"a barrier's change between two contacts, against spectra": "an error in a change of 0.23 eV, against a bar of 0.40 and 0.20 for predicting no change, though it beat that against devices"}}, "limits": "This is an ideal, clean and static contact to an undoped sheet, unlike a metal that is evaporated straight onto one. The free sheet's edges are moved rigidly, which leaves out the contact's screening of the gap and the mixing of their states. Barriers read from transistors can be far lower. Only pure Fe, Co and Ni have spin, and no charge density wave is looked for, though a contact's free top layer can relax into one. The sheet can shift one thin slab's work function by up to about 0.3 eV.", "definitions": "The electron barrier is the sheet's conduction edge less the Fermi level, and the hole barrier the Fermi level less its valence edge. The spacing is between the two facing planes of atoms. The work of separation parts the two without letting either relax.", "free_sheet": {"structure": "β", "lattice_A": [3.604, 3.604], "ionisation_energy_eV": 7.379, "electron_affinity_eV": 4.498}, "values": {"electron_barrier_eV": 1.061, "hole_barrier_eV": 1.82, "work_function_of_slab_underside_eV": 5.671, "vacuum_level_change_on_adding_sheet_eV": -0.096, "rigid_work_of_separation_J_per_m2": 0.258, "spacing_between_outer_planes_A": 3.315}, "cells": [{"contact_thickness": "2 layers", "contact_strains": [-0.0308, -0.0308], "area_A2": 78.73, "weight": 1, "values": {"electron_barrier_eV": 1.061, "hole_barrier_eV": 1.82, "work_function_of_slab_underside_eV": 5.671, "vacuum_level_change_on_adding_sheet_eV": -0.096, "rigid_work_of_separation_J_per_m2": 0.258, "spacing_between_outer_planes_A": 3.315}, "largest_force_eV_per_A": 0.01, "structure_from_learned_potential": {"cell_A": [[-1.802, 9.363, 0.0], [-7.207, -6.242, 0.0], [0.0, 0.0, 38.472]], "symbols": ["Zr", "Zr", "N", "N", "Cl", "Cl", "Zr", "Zr", "N", "N", "Cl", "Cl", "Zr", "Zr", "N", "N", "Cl", "Cl", "Zr", "Zr", "N", "N", "Cl", "Cl", "Zr", "Zr", "N", "N", "Cl", "Cl", "Zr", "Zr", "N", "N", "Cl", "Cl", "Zr", "Zr", "N", "N", "Cl", "Cl", "S", "S", "S", "S", "S", "S", "S", "S", "S", "Nb", "Nb", "Nb", "Nb", "Nb", "Nb", "Nb", "Nb", "Nb", "C", "C", "C", "C", "C", "C", "C", "C", "C", "Nb", "Nb", "Nb", "Nb", "Nb", "Nb", "Nb", "Nb", "Nb", "S", "S", "S", "S", "S", "S", "S", "S", "S", "S", "S", "S", "S", "S", "S", "S", "S", "S", "Nb", "Nb", "Nb", "Nb", "Nb", "Nb", "Nb", "Nb", "Nb", "C", "C", "C", "C", "C", "C", "C", "C", "C", "Nb", "Nb", "Nb", "Nb", "Nb", "Nb", "Nb", "Nb", "Nb", "S", "S", "S", "S", "S", "S", "S", "S", "S"], "positions_A": [[-9.004, -3.003, 29.668], [-7.204, -1.963, 27.047], [-9.004, -3.004, 27.496], [-7.202, -1.964, 29.213], [-9.007, -0.924, 31.472], [-9.008, -0.929, 25.241], [-10.806, 0.119, 29.668], [-9.006, 1.159, 27.047], [-10.806, 0.118, 27.497], [-9.005, 1.157, 29.214], [-10.809, 2.198, 31.472], [-10.806, 2.208, 25.241], [-7.204, 0.118, 29.669], [-5.403, 1.159, 27.047], [-7.205, 0.117, 27.498], [-5.403, 1.158, 29.214], [-7.206, 2.199, 31.472], [-7.211, 2.197, 25.24], [-9.004, 3.24, 29.669], [-7.204, 4.279, 27.046], [-9.005, 3.238, 27.499], [-7.203, 4.279, 29.214], [-9.007, 5.319, 31.472], [-8.997, 5.313, 25.241], [-3.599, 0.12, 29.669], [-1.798, 1.158, 27.046], [-3.6, 0.119, 27.499], [-1.797, 1.158, 29.214], [-3.602, 2.199, 31.472], [-3.603, 2.204, 25.24], [-5.401, 3.24, 29.668], [-3.6, 4.279, 27.045], [-5.402, 3.239, 27.497], [-3.599, 4.278, 29.212], [-5.402, 5.319, 31.472], [-5.394, 5.322, 25.242], [-7.202, 6.36, 29.668], [-5.402, 7.401, 27.047], [-7.202, 6.359, 27.497], [-5.4, 7.4, 29.214], [-7.206, 8.44, 31.472], [-7.203, 8.444, 25.25], [-1.2, 6.251, 21.852], [-3.607, 4.166, 21.857], [-0.607, 3.131, 21.853], [-6.004, 2.084, 21.854], [-3.004, 1.04, 21.854], [-0.003, 0.005, 21.857], [-5.409, -1.037, 21.838], [-4.209, 7.282, 21.854], [-6.616, 5.206, 21.854], [-2.406, 7.631, 20.188], [-4.809, 5.548, 20.188], [-1.806, 4.511, 20.187], [-7.211, 3.468, 20.188], [-4.205, 2.428, 20.188], [-1.203, 1.388, 20.188], [-6.61, 0.351, 20.181], [-3.603, -0.693, 20.182], [-6.011, -2.775, 20.181], [-3.006, 5.898, 18.964], [-5.408, 3.818, 18.965], [-2.405, 2.778, 18.964], [-7.81, 1.737, 18.963], [-4.807, 0.697, 18.963], [-1.804, -0.343, 18.963], [-7.21, -1.383, 18.962], [-4.207, -2.424, 18.963], [-6.609, -4.504, 18.963], [-1.203, 6.245, 17.743], [-3.605, 4.164, 17.743], [-0.603, 3.123, 17.743], [-6.007, 2.084, 17.743], [-3.003, 1.043, 17.743], [-0.001, 0.002, 17.745], [-5.406, -1.038, 17.743], [-4.205, 7.284, 17.743], [-6.608, 5.203, 17.743], [-2.402, 7.629, 16.077], [-4.805, 5.548, 16.077], [-1.802, 4.508, 16.077], [-7.207, 3.468, 16.077], [-4.204, 2.427, 16.077], [-1.201, 1.387, 16.077], [-6.607, 0.347, 16.077], [-3.604, -0.694, 16.077], [-6.006, -2.774, 16.077], [-1.201, 6.242, 12.778], [-3.604, 4.161, 12.778], [-0.601, 3.121, 12.778], [-6.006, 2.081, 12.778], [-3.003, 1.04, 12.778], [0.0, 0.0, 12.778], [-5.406, -1.04, 12.778], [-4.204, 7.282, 12.778], [-6.607, 5.201, 12.778], [-2.402, 7.629, 11.111], [-4.805, 5.548, 11.111], [-1.802, 4.508, 11.111], [-7.207, 3.468, 11.111], [-4.204, 2.427, 11.111], [-1.201, 1.387, 11.111], [-6.607, 0.347, 11.111], [-3.604, -0.694, 11.111], [-6.006, -2.774, 11.111], [-3.003, 5.895, 9.888], [-5.406, 3.814, 9.888], [-2.402, 2.774, 9.888], [-7.808, 1.734, 9.888], [-4.805, 0.694, 9.888], [-1.802, -0.347, 9.888], [-7.207, -1.387, 9.888], [-4.204, -2.427, 9.888], [-6.607, -4.508, 9.888], [-1.201, 6.242, 8.669], [-3.604, 4.161, 8.669], [-0.601, 3.121, 8.669], [-6.006, 2.081, 8.669], [-3.003, 1.04, 8.669], [0.0, 0.0, 8.669], [-5.406, -1.04, 8.669], [-4.204, 7.282, 8.669], [-6.607, 5.201, 8.669], [-2.402, 7.629, 7.0], [-4.805, 5.548, 7.0], [-1.802, 4.508, 7.0], [-7.207, 3.468, 7.0], [-4.204, 2.427, 7.0], [-1.201, 1.387, 7.0], [-6.607, 0.347, 7.0], [-3.604, -0.694, 7.0], [-6.006, -2.774, 7.0]]}, "structure_after_dft": {"cell_A": [[-1.802, 9.363, 0.0], [-7.207, -6.242, 0.0], [0.0, 0.0, 38.472]], "symbols": ["Zr", "Zr", "N", "N", "Cl", "Cl", "Zr", "Zr", "N", "N", "Cl", "Cl", "Zr", "Zr", "N", "N", "Cl", "Cl", "Zr", "Zr", "N", "N", "Cl", "Cl", "Zr", "Zr", "N", "N", "Cl", "Cl", "Zr", "Zr", "N", "N", "Cl", "Cl", "Zr", "Zr", "N", "N", "Cl", "Cl", "S", "S", "S", "S", "S", "S", "S", "S", "S", "Nb", "Nb", "Nb", "Nb", "Nb", "Nb", "Nb", "Nb", "Nb", "C", "C", "C", "C", "C", "C", "C", "C", "C", "Nb", "Nb", "Nb", "Nb", "Nb", "Nb", "Nb", "Nb", "Nb", "S", "S", "S", "S", "S", "S", "S", "S", "S", "S", "S", "S", "S", "S", "S", "S", "S", "S", "Nb", "Nb", "Nb", "Nb", "Nb", "Nb", "Nb", "Nb", "Nb", "C", "C", "C", "C", "C", "C", "C", "C", "C", "Nb", "Nb", "Nb", "Nb", "Nb", "Nb", "Nb", "Nb", "Nb", "S", "S", "S", "S", "S", "S", "S", "S", "S"], "positions_A": [[-9.005, -3.003, 29.509], [-7.203, -1.963, 26.889], [-9.004, -3.004, 27.34], [-7.202, -1.962, 29.055], [-9.005, -0.922, 31.312], [-9.008, -0.931, 25.085], [-10.806, 0.119, 29.509], [-9.005, 1.16, 26.887], [-10.806, 0.12, 27.34], [-9.005, 1.159, 29.056], [-10.807, 2.199, 31.313], [-10.805, 2.207, 25.082], [-7.203, 0.119, 29.509], [-5.402, 1.159, 26.888], [-7.205, 0.118, 27.341], [-5.402, 1.159, 29.055], [-7.202, 2.199, 31.313], [-7.211, 2.197, 25.084], [-9.004, 3.24, 29.51], [-7.203, 4.279, 26.887], [-9.005, 3.239, 27.342], [-7.203, 4.28, 29.055], [-9.004, 5.32, 31.313], [-8.996, 5.314, 25.085], [-3.599, 0.119, 29.509], [-1.797, 1.159, 26.887], [-3.598, 0.12, 27.341], [-1.797, 1.159, 29.055], [-3.599, 2.199, 31.312], [-3.604, 2.205, 25.082], [-5.401, 3.24, 29.509], [-3.599, 4.28, 26.886], [-5.402, 3.24, 27.34], [-3.599, 4.28, 29.054], [-5.401, 5.32, 31.312], [-5.392, 5.323, 25.084], [-7.202, 6.36, 29.509], [-5.4, 7.401, 26.888], [-7.201, 6.359, 27.341], [-5.4, 7.401, 29.055], [-7.203, 8.441, 31.312], [-7.203, 8.444, 25.1], [-1.198, 6.247, 21.769], [-3.604, 4.162, 21.777], [-0.604, 3.127, 21.769], [-6.0, 2.079, 21.771], [-3.002, 1.036, 21.772], [-0.0, 0.001, 21.777], [-5.406, -1.042, 21.757], [-4.208, 7.278, 21.772], [-6.613, 5.201, 21.771], [-2.403, 7.63, 20.104], [-4.806, 5.547, 20.103], [-1.803, 4.51, 20.102], [-7.208, 3.466, 20.104], [-4.202, 2.427, 20.103], [-1.201, 1.387, 20.104], [-6.606, 0.348, 20.098], [-3.602, -0.695, 20.099], [-6.008, -2.775, 20.098], [-3.004, 5.896, 18.891], [-5.406, 3.813, 18.891], [-2.402, 2.774, 18.891], [-7.809, 1.734, 18.89], [-4.804, 0.694, 18.889], [-1.801, -0.346, 18.89], [-7.208, -1.386, 18.889], [-4.205, -2.428, 18.889], [-6.607, -4.509, 18.89], [-1.202, 6.242, 17.677], [-3.604, 4.161, 17.678], [-0.602, 3.121, 17.677], [-6.006, 2.081, 17.677], [-3.002, 1.041, 17.677], [-0.0, 0.0, 17.678], [-5.405, -1.04, 17.675], [-4.204, 7.282, 17.677], [-6.607, 5.201, 17.677], [-2.402, 7.629, 16.007], [-4.805, 5.548, 16.007], [-1.802, 4.508, 16.007], [-7.207, 3.468, 16.007], [-4.204, 2.427, 16.007], [-1.201, 1.387, 16.007], [-6.607, 0.347, 16.007], [-3.604, -0.694, 16.007], [-6.006, -2.774, 16.007], [-1.201, 6.242, 12.996], [-3.604, 4.161, 12.996], [-0.601, 3.121, 12.996], [-6.006, 2.081, 12.996], [-3.003, 1.04, 12.996], [0.0, 0.0, 12.996], [-5.406, -1.04, 12.996], [-4.204, 7.282, 12.996], [-6.607, 5.201, 12.996], [-2.402, 7.629, 11.327], [-4.805, 5.548, 11.327], [-1.802, 4.508, 11.327], [-7.207, 3.468, 11.327], [-4.204, 2.427, 11.327], [-1.201, 1.387, 11.327], [-6.607, 0.347, 11.327], [-3.604, -0.694, 11.327], [-6.006, -2.774, 11.327], [-3.003, 5.895, 10.113], [-5.406, 3.814, 10.113], [-2.402, 2.774, 10.113], [-7.808, 1.734, 10.113], [-4.805, 0.694, 10.113], [-1.802, -0.347, 10.113], [-7.207, -1.387, 10.113], [-4.204, -2.427, 10.113], [-6.607, -4.508, 10.113], [-1.201, 6.242, 8.902], [-3.604, 4.161, 8.902], [-0.601, 3.121, 8.902], [-6.006, 2.081, 8.902], [-3.003, 1.04, 8.902], [0.0, 0.0, 8.902], [-5.406, -1.04, 8.902], [-4.204, 7.282, 8.902], [-6.607, 5.201, 8.902], [-2.402, 7.629, 7.232], [-4.805, 5.548, 7.232], [-1.802, 4.508, 7.232], [-7.207, 3.468, 7.232], [-4.204, 2.427, 7.232], [-1.201, 1.387, 7.232], [-6.607, 0.347, 7.232], [-3.604, -0.694, 7.232], [-6.006, -2.774, 7.232]]}}], "run_times": ["starting structure from the learned potential PET-MAD (132 atoms): 80 s on 16 vCPUs (AMD EPYC).", "r²SCAN+rVV10 relaxation in our DFT code (132 atoms): 322 s on 60 vCPUs (AMD EPYC).", "r²SCAN+rVV10 single point in our DFT code (132 atoms): 196 s on 60 vCPUs (AMD EPYC).", "r²SCAN+rVV10 single points on the whole and its two parts in our DFT code (132 atoms): 73 s on 60 vCPUs (AMD EPYC)."]}